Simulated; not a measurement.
{"formula": "Ba2Ti6O11N2", "space_group": "Cm", "property": "infrared spectrum", "method": {"name": "r²SCAN, from the harmonic vibrations at Γ and the Born charges", "program": "dft", "known_error": "In our tests of r²SCAN on 200 measured infrared and Raman lines of 41 crystals, half of the frequencies were within 1.6% and nine in ten within 7%, soft ones worst, but no intensity was compared with a measurement."}, "notes": ["By symmetry, the optical modes are 40A′ + 20A″, seen in both Raman and infrared spectra.", "Only a few kinds of bond are examined in naming a mode's motion, so it may also stretch others.", "The lines are at their harmonic, transverse frequencies. Stability away from Γ wasn't calculated. Intensities are areas, averaged over directions and for a mole of the formula as it's written. A relative one has the largest as 100. Brackets give the direction of the field that is absorbed. Only the main shares of the kinetic energy are given.", "The remaining notes are on the crystal's structure and ground state.", "The gap in r²SCAN is typically 20 to 30% too narrow, by our tests."], "caution": "Some of these results are doubtful; see the notes after them.", "structure": {"cell": {"a": 15.221, "b": 3.918, "c": 9.153, "beta": 98.54}, "sites": [["Ba", "2a", 0, 0, 0], ["Ba", "2a", 0.1007, 0, 0.5428], ["Ti", "2a", 0.3035, 0, 0.9874], ["Ti", "2a", 0.3852, 0, 0.3248], ["Ti", "2a", 0.4328, 0, 0.6761], ["Ti", "2a", 0.6764, 0, 0.8675], ["Ti", "2a", 0.7252, 0, 0.1939], ["Ti", "2a", 0.7892, 0, 0.532], ["O", "2a", 0.2544, 0, 0.1976], ["O", "2a", 0.3127, 0, 0.5251], ["O", "2a", 0.3874, 0, 0.8526], ["O", "2a", 0.427, 0, 0.1545], ["O", "2a", 0.4799, 0, 0.4708], ["O", "2a", 0.5491, 0, 0.7625], ["O", "2a", 0.6231, 0, 0.0645], ["O", "2a", 0.687, 0, 0.3836], ["O", "2a", 0.7191, 0, 0.6717], ["O", "2a", 0.8534, 0, 0.3375], ["O", "2a", 0.9146, 0, 0.6504], ["N", "2a", 0.19, 0, 0.8693], ["N", "2a", 0.79, 0, 0.0114]], "relaxed_in": "r²SCAN", "starting_structure": "a calculated one from the Materials Project"}, "values": {"infrared_active_lines": 60, "strongest_line_cm-1": 212, "its_intensity_km_per_mol": 4867, "total_intensity_km_per_mol": 39856, "highest_polar_longitudinal_frequency_cm-1": 884, "lines": [{"frequency_cm-1": 75, "symmetry": "A′ (⊥ b)", "relative_intensity": 0, "raman_active": true, "kinetic_energy": "Ba 95%"}, {"frequency_cm-1": 84, "symmetry": "A′ (⊥ b)", "relative_intensity": 2, "raman_active": true, "kinetic_energy": "Ba 80%"}, {"frequency_cm-1": 86, "symmetry": "A″ (∥ b)", "relative_intensity": 0, "raman_active": true, "kinetic_energy": "Ba 92%"}, {"frequency_cm-1": 87, "symmetry": "A′ (⊥ b)", "relative_intensity": 5, "raman_active": true, "kinetic_energy": "Ba 74%"}, {"frequency_cm-1": 113, "symmetry": "A″ (∥ b)", "relative_intensity": 4, "raman_active": true, "kinetic_energy": "Ba 61%, Ti 24%"}, {"frequency_cm-1": 121, "symmetry": "A′ (⊥ b)", "relative_intensity": 14, "raman_active": true, "kinetic_energy": "Ba 61%, O 21%, Ti 15%"}, {"frequency_cm-1": 131, "symmetry": "A″ (∥ b)", "relative_intensity": 4, "raman_active": true, "kinetic_energy": "Ti 88%"}, {"frequency_cm-1": 139, "symmetry": "A″ (∥ b)", "relative_intensity": 6, "raman_active": true, "kinetic_energy": "Ti 94%"}, {"frequency_cm-1": 146, "symmetry": "A′ (⊥ b)", "relative_intensity": 1, "raman_active": true, "kinetic_energy": "Ti 70%, O 22%"}, {"frequency_cm-1": 151, "symmetry": "A′ (⊥ b)", "relative_intensity": 9, "raman_active": true, "kinetic_energy": "Ti 63%, O 31%"}, {"frequency_cm-1": 162, "symmetry": "A″ (∥ b)", "relative_intensity": 3, "raman_active": true, "kinetic_energy": "Ti 91%"}, {"frequency_cm-1": 166, "symmetry": "A′ (⊥ b)", "relative_intensity": 2, "raman_active": true, "kinetic_energy": "Ti 48%, O 44%"}, {"frequency_cm-1": 187, "symmetry": "A″ (∥ b)", "relative_intensity": 36, "raman_active": true, "kinetic_energy": "Ti 78%, O 21%"}, {"frequency_cm-1": 212, "symmetry": "A″ (∥ b)", "relative_intensity": 100, "raman_active": true, "kinetic_energy": "Ti 61%, O 33%"}, {"frequency_cm-1": 215, "symmetry": "A′ (⊥ b)", "relative_intensity": 27, "raman_active": true, "kinetic_energy": "Ti 57%, O 36%"}, {"frequency_cm-1": 225, "symmetry": "A′ (⊥ b)", "relative_intensity": 37, "raman_active": true, "kinetic_energy": "Ti 66%, O 30%"}, {"frequency_cm-1": 233, "symmetry": "A″ (∥ b)", "relative_intensity": 2, "raman_active": true, "kinetic_energy": "O 81%, Ti 16%"}, {"frequency_cm-1": 235, "symmetry": "A′ (⊥ b)", "relative_intensity": 14, "raman_active": true, "kinetic_energy": "O 76%, Ti 23%"}, {"frequency_cm-1": 242, "symmetry": "A″ (∥ b)", "relative_intensity": 0, "raman_active": true, "kinetic_energy": "O 79%, Ti 20%"}, {"frequency_cm-1": 252, "symmetry": "A″ (∥ b)", "relative_intensity": 4, "raman_active": true, "kinetic_energy": "O 73%, Ti 25%"}, {"frequency_cm-1": 255, "symmetry": "A′ (⊥ b)", "relative_intensity": 62, "raman_active": true, "kinetic_energy": "O 61%, Ti 27%"}, {"frequency_cm-1": 267, "symmetry": "A′ (⊥ b)", "relative_intensity": 4, "raman_active": true, "kinetic_energy": "Ti 54%, O 41%"}, {"frequency_cm-1": 279, "symmetry": "A″ (∥ b)", "relative_intensity": 10, "raman_active": true, "kinetic_energy": "O 83%, Ti 16%"}, {"frequency_cm-1": 284, "symmetry": "A′ (⊥ b)", "relative_intensity": 2, "raman_active": true, "kinetic_energy": "O 68%, Ti 30%"}, {"frequency_cm-1": 286, "symmetry": "A″ (∥ b)", "relative_intensity": 42, "raman_active": true, "kinetic_energy": "O 75%, Ti 23%"}, {"frequency_cm-1": 292, "symmetry": "A′ (⊥ b)", "relative_intensity": 10, "raman_active": true, "kinetic_energy": "O 51%, Ti 38%"}, {"frequency_cm-1": 296, "symmetry": "A′ (⊥ b)", "relative_intensity": 6, "raman_active": true, "kinetic_energy": "Ti 50%, O 48%"}, {"frequency_cm-1": 304, "symmetry": "A′ (⊥ b)", "relative_intensity": 7, "raman_active": true, "kinetic_energy": "O 46%, Ti 45%"}, {"frequency_cm-1": 306, "symmetry": "A″ (∥ b)", "relative_intensity": 0, "raman_active": true, "kinetic_energy": "O 93%"}, {"frequency_cm-1": 311, "symmetry": "A′ (⊥ b)", "relative_intensity": 4, "raman_active": true, "kinetic_energy": "O 39%, N 36%, Ti 25%"}, {"frequency_cm-1": 311, "symmetry": "A″ (∥ b)", "relative_intensity": 0, "raman_active": true, "kinetic_energy": "O 95%"}, {"frequency_cm-1": 335, "symmetry": "A′ (⊥ b)", "relative_intensity": 2, "raman_active": true, "kinetic_energy": "Ti 51%, O 48%"}, {"frequency_cm-1": 341, "symmetry": "A′ (⊥ b)", "relative_intensity": 2, "raman_active": true, "kinetic_energy": "O 70%, Ti 26%"}, {"frequency_cm-1": 353, "symmetry": "A′ (⊥ b)", "relative_intensity": 0, "raman_active": true, "kinetic_energy": "O 56%, Ti 27%, N 17%"}, {"frequency_cm-1": 372, "symmetry": "A′ (⊥ b)", "relative_intensity": 2, "raman_active": true, "kinetic_energy": "O 87%"}, {"frequency_cm-1": 377, "symmetry": "A″ (∥ b)", "relative_intensity": 44, "raman_active": true, "kinetic_energy": "O 97%", "motion": "stretches Ti–O"}, {"frequency_cm-1": 386, "symmetry": "A′ (⊥ b)", "relative_intensity": 7, "raman_active": true, "kinetic_energy": "O 79%"}, {"frequency_cm-1": 403, "symmetry": "A′ (⊥ b)", "relative_intensity": 3, "raman_active": true, "kinetic_energy": "O 70%, Ti 27%"}, {"frequency_cm-1": 413, "symmetry": "A″ (∥ b)", "relative_intensity": 8, "raman_active": true, "kinetic_energy": "O 85%", "motion": "stretches Ti–O"}, {"frequency_cm-1": 420, "symmetry": "A′ (⊥ b)", "relative_intensity": 17, "raman_active": true, "kinetic_energy": "Ti 54%, O 41%"}, {"frequency_cm-1": 428, "symmetry": "A′ (⊥ b)", "relative_intensity": 1, "raman_active": true, "kinetic_energy": "O 83%"}, {"frequency_cm-1": 457, "symmetry": "A′ (⊥ b)", "relative_intensity": 6, "raman_active": true, "kinetic_energy": "O 79%"}, {"frequency_cm-1": 460, "symmetry": "A′ (⊥ b)", "relative_intensity": 9, "raman_active": true, "kinetic_energy": "O 81%"}, {"frequency_cm-1": 472, "symmetry": "A′ (⊥ b)", "relative_intensity": 0, "raman_active": true, "kinetic_energy": "O 66%, Ti 30%", "motion": "stretches Ti–O"}, {"frequency_cm-1": 474, "symmetry": "A″ (∥ b)", "relative_intensity": 76, "raman_active": true, "kinetic_energy": "N 56%, O 40%"}, {"frequency_cm-1": 496, "symmetry": "A′ (⊥ b)", "relative_intensity": 16, "raman_active": true, "kinetic_energy": "O 64%, Ti 25%"}, {"frequency_cm-1": 515, "symmetry": "A′ (⊥ b)", "relative_intensity": 3, "raman_active": true, "kinetic_energy": "O 52%, N 33%"}, {"frequency_cm-1": 518, "symmetry": "A″ (∥ b)", "relative_intensity": 5, "raman_active": true, "kinetic_energy": "O 75%, N 25%", "motion": "stretches Ti–O"}, {"frequency_cm-1": 532, "symmetry": "A′ (⊥ b)", "relative_intensity": 85, "raman_active": true, "kinetic_energy": "O 45%, Ti 31%, N 24%", "motion": "stretches Ti–O"}, {"frequency_cm-1": 564, "symmetry": "A″ (∥ b)", "relative_intensity": 0, "raman_active": true, "kinetic_energy": "O 95%", "motion": "stretches Ti–O"}, {"frequency_cm-1": 571, "symmetry": "A′ (⊥ b)", "relative_intensity": 9, "raman_active": true, "kinetic_energy": "O 50%, N 32%, Ti 18%", "motion": "stretches Ti–O"}, {"frequency_cm-1": 590, "symmetry": "A′ (⊥ b)", "relative_intensity": 15, "raman_active": true, "kinetic_energy": "O 45%, N 44%"}, {"frequency_cm-1": 614, "symmetry": "A′ (⊥ b)", "relative_intensity": 0, "raman_active": true, "kinetic_energy": "O 59%, Ti 27%", "motion": "stretches Ti–O"}, {"frequency_cm-1": 633, "symmetry": "A″ (∥ b)", "relative_intensity": 2, "raman_active": true, "kinetic_energy": "N 83%, O 16%"}, {"frequency_cm-1": 659, "symmetry": "A′ (⊥ b)", "relative_intensity": 38, "raman_active": true, "kinetic_energy": "O 50%, N 36%", "motion": "stretches Ti–O"}, {"frequency_cm-1": 687, "symmetry": "A′ (⊥ b)", "relative_intensity": 26, "raman_active": true, "kinetic_energy": "O 82%", "motion": "stretches Ti–O"}, {"frequency_cm-1": 713, "symmetry": "A′ (⊥ b)", "relative_intensity": 0, "raman_active": true, "kinetic_energy": "O 85%", "motion": "stretches Ti–O"}, {"frequency_cm-1": 775, "symmetry": "A′ (⊥ b)", "relative_intensity": 17, "raman_active": true, "kinetic_energy": "O 71%, Ti 16%", "motion": "stretches Ti–O"}, {"frequency_cm-1": 794, "symmetry": "A′ (⊥ b)", "relative_intensity": 1, "raman_active": true, "kinetic_energy": "O 76%, Ti 16%", "motion": "stretches Ti–O"}, {"frequency_cm-1": 861, "symmetry": "A′ (⊥ b)", "relative_intensity": 3, "raman_active": true, "kinetic_energy": "O 82%, Ti 17%", "motion": "stretches Ti–O"}]}, "ground_state": {"method": "r²SCAN", "program": "dft", "energy_above_hull_meV_per_atom": 17, "magnetic_order": "none"}, "notes_on_the_results": {"notes": ["The second strongest line, at 532 cm⁻¹, is 85% as strong as the strongest, so a small error could make them change places.", "The Born charges, as means over directions and each element's atoms, are 2.99 for Ba, 5.39 for Ti, −2.80 for O and −3.76 for N. A line's dipole needn't follow from the mean Born charges, since their principal values run from 2.41 to 3.64 for Ba, from 2.87 to 8.70 for Ti, from −6.14 to −1.28 for O and from −7.35 to −1.45 for N."]}, "run_times": {"this_property": ["r²SCAN DFPT Γ-point phonons, permittivity and Born charges with their ground state (21 atoms, 60 k-points, further k-points of its own for the field's response): 3.6 min on 16 vCPUs (Intel Xeon)."]}}